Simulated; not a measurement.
{"material": "amorphous Hf₀.₇Nd₀.₃O₁.₃₅N₀.₃₄ on 4H-SiC", "family": "amorphous insulators on GaN and silicon carbide", "design": {"channel": "4H-SiC", "host": "Hf", "guest": "Nd", "share": 0.3, "nitrogen": 0.2}, "what": "band alignment of amorphous Hf₀.₇Nd₀.₃O₁.₃₅N₀.₃₄ on 4H-SiC(0001)", "method": "The line-up is the mean of 10 stacks in r²SCAN, and the insulator's edges are the median of 6 vibrating cells in dielectric-dependent PBE0. All were quenched with the learned potential PET-MAD. The channel's edges are HSE06's, with spin–orbit coupling. The code is our DFT code, but for the channel's lattice and spin–orbit shift and the permittivity, which are VASP's. The interfaces are abrupt, with no interlayer. A stack has a gap if r²SCAN gives it over 0.3 eV at its one k-point. The others are averaged in, and the barriers are unsound if they are the majority. The optical permittivity is from r²SCAN in VASP.", "check_against_measurements": {"summary": "Barriers for holes were compared with 18 photoemission values from three groups, mostly of simple oxides on GaN. A change of insulator within one group's values was 0.63 eV off, against 1.03 eV for predicting no change, but among the metal oxides alone it was hardly better than predicting no change. Barriers for electrons failed the same check (1.6 eV off, no better than no change), and oxynitrides, the interface's own dipole and the other properties are unchecked.", "properties": {"barrier for holes": {"bar": "missed, with an error in a change of 0.63 eV, where 0.5 was allowed and predicting no change gives 1.03", "least_change_taken_as_resolved": "0.65 eV"}}, "failed": {"barrier for electrons": "an error in a change of 1.63 eV, against a bar of 0.50 and 1.60 for predicting no change"}}, "known_limit": "Against 12 measured cases on GaN and SiC, ten of this method's conduction edges were within about 0.8 eV, as often high as low. MgO's was about 3 eV too low, and that of an oxide of Al and Ti 1.5 eV too high. So a change in the barrier for electrons between insulators was no better than predicting none. Where our DFT code holds a lanthanide's 4f shell in the core, it uses pslibrary's PAW files with an added f projector. That projector was set by agreement with VASP, so a repeat in VASP isn't wholly independent.", "caveats": ["The learned potential treated Nd as La. DFT has Nd with its 4f shell in the core, so the edges leave out any 4f levels.", "By our own rule, a cell is partly crystallised if its cations' strongest Bragg peak is over half a perfect crystal's. Glassy ones have 0.15 to 0.4 of it, and some lie between.", "The hybrid's gaps of these glasses can miss those of real films by about 2 eV either way. Silica's is 9.9 eV against a measured 8.9 (Afanas'ev and Stesmans, 2000), and MgO's barriers on GaN are 2.3 eV for holes and 0.1 for electrons, against a measured 1.2 and 2.8 (Supardan and colleagues, 2019)."], "against_photoemission": "This very pair wasn't compared. In the check's HfO₂ on 4H-SiC, the insulator's conduction edge over the channel's valence edge is 0.23 eV above one group's measured value, and the barrier for holes is 0.57 eV above one group's measured value. Nitrogen moves the valence edge, and this design may miss by another amount.", "percent_of_stacks_with_a_gap": 100.0, "channel_gap_ev": 3.137, "values": {"electron_barrier_ev": 0.196, "hole_barrier_ev": 1.303, "insulator_gap_ev": 4.636, "density_g_cm3": 8.459, "optical_permittivity": 4.616}, "standard_errors_of_sampling": {"electron_barrier_ev": 0.108, "hole_barrier_ev": 0.099, "insulator_gap_ev": 0.127, "density_g_cm3": 0.087, "optical_permittivity": 0.048}, "partly_crystallised_but_counted_with_the_rest": {"stacks": "1 of 10", "cells_of_the_glass": "0 of 6"}, "definitions": "The barrier for holes is the channel's valence edge less the insulator's, and that for electrons is the insulator's conduction edge less the channel's. By our own rule, the glass's valence edge passes over one filled level for every 20 anions, which in oxides usually puts it 0.2 to 0.7 eV under the highest, and with nitrogen can put it further. Its conduction edge passes over up to as many empty levels that are spread over fewer than ten atoms.", "run_times": ["r²SCAN and HSE06 on the channel's crystal in our DFT code (8 atoms): 8 s on 16 vCPUs (Intel Xeon).", "melt, quench and vibrations of the glass with PET-MAD, 6 runs (99 atoms): 1,152 to 2,224 s each on 4 vCPUs (AMD EPYC, Intel Xeon).", "r²SCAN relaxation of the glass in our DFT code, 6 runs (99 atoms): 257 to 959 s each on 16 vCPUs (Intel Xeon).", "levels of the glass in our DFT code, once with HSE06 and twice with dielectric-dependent PBE0, 6 runs (99 atoms): 677 to 1,333 s each on 16 vCPUs (Intel Xeon).", "melt and quench of the insulator on the channel with PET-MAD, 10 runs (270 atoms): 769 to 2,527 s each on 16 vCPUs (AMD EPYC, Intel Xeon).", "r²SCAN relaxation of the stack in our DFT code, 10 runs (366 atoms): 341 to 886 s each on 16 vCPUs (Intel Xeon)."]}